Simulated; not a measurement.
{"formula": "Pd6SbTe2", "space_group": "I4mm", "property": "optical response and colour of a metal", "method": {"name": "r²SCAN", "program": "dft", "known_error": "In our tests on 21 metals, its reflectance near 633 nm missed the measured one by 4 percentage points in the median, but by 19 to 28 in copper, TiN and AuAl₂, and in an earlier test by 38 in VN."}, "notes": ["The spectrum is that of independent particles, without local fields or spin–orbit coupling. The free electrons' damping isn't calculated, but taken as 0.1 eV. The transitions between bands are smeared by 0.1 eV, and their lifetimes, which would smooth peaks and dips, are left out.", "A reflectance is a flat surface's at normal incidence, and the colour is that of its mirror reflection in daylight. They and ε are means over polarisations. The film is free-standing and has that mean ε, and the sunlight is AM1.5G. The sphere is far smaller than the wavelength, and a value for a range is a mean over photon energy.", "The lowest plasmon is taken as the first energy at which ε₁ rises through zero with an ε₂ under 2, or under 5 if that zero is sharp. The strongest peak of energy loss can lie far higher. Over 8 eV ε₁ often grazes zero, so the plasmon can be many eV wide, and another zero could have counted. Its energy hasn't been tested against measurement."], "structure": {"cell": {"a": 4.125, "c": 20.3}, "sites": [["Pd", "2a", 0, 0, 0], ["Pd", "2a", 0, 0, 0.3034], ["Pd", "4b", 0, 0.5, 0.0938], ["Pd", "4b", 0, 0.5, 0.4053], ["Sb", "2a", 0, 0, 0.4984], ["Te", "2a", 0, 0, 0.1748], ["Te", "2a", 0, 0, 0.8171]], "relaxed_in": "r²SCAN", "starting_structure": "a calculated one, made by putting other elements into a structure from the Materials Project or the Crystallography Open Database and relaxing it with the learned potential PET-OMat"}, "values": {"unscreened_plasma_energy_of_free_electrons_eV": 4.05, "least_unscreened_plasma_energy_over_polarisations_eV": 1.58, "polarisation_of_plasmon_and_onset": "across c", "lowest_plasmon_eV": 14.49, "interband_onset_eV": null, "reflectance_percent": {"450 nm": 46, "550 nm": 57, "633 nm": 63, "650 nm": 62}, "permittivity_at_633_nm": {"ε1": -8.3, "ε2": 17}, "interband_ε2": {"0.5 eV": 58, "0.75 eV": 57, "1 eV": 37, "1.25 eV": 30, "1.5 eV": 23, "2 eV": 16, "3 eV": 7.4, "5 eV": 6.1}, "plasmonic_quality_−ε1/ε2_at_633_nm": 0.49, "colour_CIELAB": {"L*": 81, "a*": 0, "b*": 11, "C*": 11}, "sunlight_absorbed_by_an_opaque_piece_percent": 38, "daylight_through_a_10_nm_film_percent": 33, "width_of_hyperbolic_range_eV": 0.0, "absorption_of_a_small_sphere_in_water_um2_per_um3": {"400 to 700 nm": 25, "700 to 1350 nm": 5.2}, "mean_interband_ε2_from_800_to_2500_nm": 40}, "ground_state": {"method": "r²SCAN", "program": "dft", "energy_above_hull_meV_per_atom": 42, "magnetic_order": "none"}, "notes_on_the_results": {"notes": ["The free electrons' plasma energy is 4.05 eV (4.8 across c and 1.6 along c). The plasmon is given for light polarised across c, where the crystal conducts best. That polarisation's ε₁ first rises through zero at 3.10 eV, but with an ε₂ of 7.5 that is too damped to count as a plasmon. The lowest zero that is sharp, or has little loss, is the plasmon at 14.49 eV.", "For light polarised across c, the ε₂ of the transitions between bands is already over 1 at 0.3 eV, the lowest energy that is looked at, so no onset is given. A clear window, in which it stays under 1 just above the plasmon, is looked for only where the plasmon lies under 5 eV.", "The absorption of a small sphere of it in water has no strong, clear peak between 0.5 and 5 eV, but rises to 60 μm² per μm³ by 5 eV. The sphere's plasmon needs ε₁ near −3.5 and a small ε₂.", "From 5.62 eV to 7.01 eV, ε₁ is negative for one polarisation and positive for another, and that is the widest of several such stretches. But to count as hyperbolic it has to be larger in size than ε₂ in both, and no such range is 0.05 eV wide. Within that stretch it comes nearest at 6.08 eV, where ε is 0.83 + 4.8i across c and −0.30 + 5.6i along c."]}, "run_times": {"this_property": ["r²SCAN single point with independent-particle optics (9 atoms, 512 k-points, 162 bands, k·p interpolation between the k-points): 2.5 min on 4 vCPUs (AMD EPYC)."]}}